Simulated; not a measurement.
{"formula": "Ga2S3", "space_group": "Cc", "property": "the electronic and static permittivities, Born charges and optical vibrations at Γ", "method": {"name": "a repeat of the dielectric response, starting from the crystal as relaxed in r²SCAN", "program": "VASP 6.6.1", "run_in": "r²SCAN", "the_first_calculation_was_run_in": "r²SCAN", "as_run": ["VASP calculated the response to a field from finite fields, and the vibrations at Γ from displacements in r²SCAN, for the crystal as our DFT code relaxed it."], "by_quantity": ["birefringence: r²SCAN, of the electrons alone, at long wavelengths; in size", "refractive index: r²SCAN, of the electrons alone, at long wavelengths"], "the_first_calculation_in_general": "Perturbation theory gives the electronic permittivity and, except in most magnets, the Born charges. Where it can't take the ground state's functional, another stands in. Harmonic vibrations give the ions' part. Against measurements, r²SCAN's electronic permittivity was typically 5% off (HSE06's 2%), at worst 31% high or 66% low, and the top frequency 3%. Across 120 crystals, r²SCAN's static permittivity was typically 4% off below 20, and 21% above. Our DFT code gives the electrons' response and force constants. A repeat uses VASP. Our own scripts take slopes where runs give only forces or Berry phases, impose symmetry and sum rules, find the modes, and apply Gonze and Lee's formulas.", "caveats": ["VASP's response to a field is on a fixed k-mesh, and unlike our DFT code's has no test of its own error."]}, "notes": ["VASP calculated the response to a field from finite fields, and the vibrations at Γ from displacements in r²SCAN, for the crystal as our DFT code relaxed it.", "VASP's response to a field is on a fixed k-mesh, and unlike our DFT code's has no test of its own error. We set its finite fields up to 2.5 times as strong as those from which VASP warns of tunnelling."], "values": {"electronic_permittivity": 5.43, "static_permittivity": 9.3, "refractive_index": 2.33, "birefringence": 0.055, "lowest_optical_vibration_at_Γ_in_cm⁻¹": 74, "highest_vibration_at_Γ_without_the_longitudinal_shift_in_cm⁻¹": 404, "highest_vibration_at_Γ_with_the_longitudinal_shift_in_cm⁻¹": 431}, "structure": {"cell": {"a": 11.254, "b": 6.459, "c": 7.059, "beta": 121.07}, "sites": [["Ga", "4a", 0, 0.0663, 0], ["Ga", "4a", 0.159, 0.4024, 0.4902], ["S", "4a", 0.0304, 0.4128, 0.1076], ["S", "4a", 0.202, 0.0894, 0.6343], ["S", "4a", 0.3631, 0.4129, 0.117]], "relaxed_in": "r²SCAN", "starting_structure": "a measured one from the Crystallography Open Database"}, "notes_on_the_results": {"notes": ["Electronic permittivity ε∞, with the ions held: 5.44 along b, and from 5.29 to 5.55 in the plane of a and c, with a mean of 5.43. Well below the gap and above the vibrations, the mean gives a refractive index of 2.330, and the birefringence is 0.055.", "Born charges in e, as means over directions: Ga1 +2.66 (principal values +2.42, +2.53 and +3.04), Ga2 +2.65 (principal values +2.29, +2.61 and +3.04), S1 −1.87 (principal values −2.45, −2.26 and −0.90), S2 −1.60 (principal values −2.49, −1.27 and −1.06), S3 −1.84 (principal values −2.36, −2.28 and −0.87).", "Static permittivity, with the ions free and the cell held: 8.48 along b, and from 7.73 to 11.6 in the plane of a and c, with a mean of 9.29. Of the 3.86 that the ions add to the mean, 0.87 comes from the vibration at 89 cm⁻¹ (kinetic energy 70% S and 30% Ga), 0.69 from that at 305 cm⁻¹ (72% S and 28% Ga) and 0.33 from that at 320 cm⁻¹ (80% S and 20% Ga). The lowest vibration that adds 0.1 or more is at 74 cm⁻¹ (58% Ga and 42% S), and adds 0.18. The polar vibrations' mean frequency, weighted by what each adds and taken over inverse squares, is 137 cm⁻¹.", "Optical vibrations at Γ, without the longitudinal shift, run from 74 to 404 cm⁻¹, and number 27. The lowest one's kinetic energy is 58% Ga and 42% S, and the highest one's 80% S and 20% Ga. With the field that a long polar wave brings, the highest frequency in any direction is 431 cm⁻¹, and that vibration's kinetic energy is 72% S and 28% Ga."]}, "run_times": {"this_calculation": ["VASP, r²SCAN finite-field permittivity and Born charges with their ground state (10 atoms, 100 k-points): 2.3 h on 16 vCPUs (AMD EPYC).", "VASP, r²SCAN forces in one displaced cell for Γ phonons, 30 runs (10 atoms, 72 k-points): 95 s to 4.3 min each on 16 vCPUs, summing to 80 min.", "Together these used 58 vCPU-hours."]}}